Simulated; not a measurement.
{"formula": "NaBiCl4", "space_group": "C2/c", "property": "effective masses", "method": {"name": "r²SCAN+rVV10 without spin–orbit coupling or phonons, as the bare bands' conductivity masses, averaged over each edge's carriers at 300 K", "program": "The DFT code and BoltzTraP2 26.3.1"}, "notes": ["A carrier's mass is the harmonic mean over directions.", "The distance to the next band is the least at one k-point, among the states within 0.1 eV of the edge.", "Spin–orbit coupling on its heavy atoms can change the masses markedly.", "Coordinates of k are in the reciprocal axes of the conventional cell.", "The remaining notes are on the crystal's structure and ground state.", "Without spin–orbit coupling, the gap in r²SCAN+rVV10 of a compound of Pb, Bi or Po can be far wider than the real one, as it is in PbTe and Bi₂Te₃.", "With spin–orbit coupling a gap in r²SCAN+rVV10 is usually too narrow, so it needn't be nearer the real one than the gap without."], "caution": "Some of these results are doubtful; see the notes after them.", "values": {"electron_mass_mₑ": 2.4, "electron_masses_by_direction_mₑ": {"at 3° from [101]": 1.4, "along b": 2.2, "at 9° from [10−1]": 11}, "electron_density_of_states_mass_mₑ": 4.4, "effective_density_of_conduction_states_at_300_K_per_cm3": 2.3e+20, "conduction_bottom_at": "near k = (0.2, 1, −0.2)", "distance_to_the_next_conduction_band_eV": 0.04, "hole_mass_mₑ": 4.1, "hole_masses_by_direction_mₑ": {"at 4° from the normal to the bc plane": 2.7, "along b": 4.0, "at 4° from c": 9.3}, "hole_density_of_states_mass_mₑ": 6.6, "effective_density_of_valence_states_at_300_K_per_cm3": 4.3e+20, "valence_top_at": "near k = (0.2, 1, −0.2)", "distance_to_the_next_valence_band_eV": 0.0}, "structure": {"cell": {"a": 7.642, "b": 16.182, "c": 6.998, "beta": 124.63}, "sites": [["Na", "4e", 0, 0.0623, 0.25], ["Bi", "4e", 0, 0.8209, 0.25], ["Cl", "8f", 0.2337, 0.0666, 0.7352], ["Cl", "8f", 0.2361, 0.187, 0.2228]], "relaxed_in": "r²SCAN+rVV10", "starting_structure": "a calculated one from the Alexandria database"}, "ground_state": {"method": "r²SCAN+rVV10", "program": "dft", "energy_above_hull_meV_per_atom": 24, "magnetic_order": "none"}, "notes_on_the_results": {"notes": ["The remaining notes are on the crystal's structure and ground state.", "The crystal lies 24 meV per atom above another structure of this formula, one from our own calculations in space group P-1."], "on_the_method": {"known_error": "We have no test on bands as narrow as its holes', whose masses depend strongly on the functional, and whose real carriers often hop as small polarons."}}, "run_times": {"this_property": ["r²SCAN+rVV10 single point with band energies, 5 runs (12 atoms, 36 k-points): from 8 s (bands at 53 k-points) to 21 s (bands at 320 k-points) on 16 vCPUs (Intel Xeon), summing to 76 s.", "r²SCAN+rVV10 single point with band energies (12 atoms, 36 k-points, bands at 2 k-points): 11 s on 4 vCPUs (Intel Xeon).", "BoltzTraP2, band interpolation and Boltzmann transport (12 atoms, 6 bands, 558 irreducible k-points): 4 s on 4 vCPUs (AMD EPYC).", "Together these used 21 vCPU-minutes."]}}